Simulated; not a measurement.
{"formula": "Ba2ZnSn", "space_group": "Fm-3m", "property": "plasma frequency and Fermi velocity", "method": {"name": "r²SCAN", "program": "The DFT code and BoltzTraP2 26.3.1", "known_error": "In our tests on 28 metals, its plasma frequencies missed the measured ones by 13% in the median and were mostly too high, most of all in the magnets Fe and FeSn, at 1.7 and 2.6 times the measured."}, "notes": ["BoltzTraP2 interpolated the bands from 816 irreducible k-points. The sums over the Fermi surface are at 300 K, without spin–orbit coupling. The plasma frequency is Drude's, unscreened. All electrons are taken to have one mean free path λ, which isn't calculated. Correlations that make electrons heavier are left out."], "caution": "Some of these results are doubtful; see the notes after them.", "values": {"plasma_frequency_eV": 0.42, "rms_fermi_velocity_1e5_m_per_s": 3.47, "resistivity_times_mean_free_path_1e-16_ohm_m2": null}, "structure": {"cell": {"a": 8.376}, "sites": [["Ba", "8c", 0.25, 0.25, 0.25], ["Zn", "4a", 0, 0, 0], ["Sn", "4b", 0.5, 0.5, 0.5]], "relaxed_in": "r²SCAN", "starting_structure": "a calculated one from the Alexandria database"}, "ground_state": {"method": "r²SCAN", "program": "dft", "energy_above_hull_meV_per_atom": 98, "magnetic_order": "none"}, "notes_on_the_results": {"notes": ["On their own k-mesh, these sums have 0.020 states per eV and atom at the Fermi level.", "The resistivity times λ is 1100 × 10⁻¹⁶ Ω m² in all directions. A product of over 999 isn't given as a value, since it is only rough, and the k-mesh's noise can make it far too low.", "In this method it has few carriers, whose number rests on a slight overlap of the bands, so these figures are only rough.", "The remaining notes are on the crystal's structure and ground state.", "The ground state's bands, in r²SCAN, touch or overlap only slightly, and that functional can close a real gap."]}, "run_times": {"this_property": ["r²SCAN single point with band energies, 8 runs (4 atoms, 6×6×6 k-mesh): from 6 s (bands at 29 k-points) to 17 s (bands at 320 k-points) on 4 vCPUs (AMD EPYC), summing to 1.7 min.", "r²SCAN single point with band energies (4 atoms, 6×6×6 k-mesh, bands at 816 k-points): 11 s on 16 vCPUs (AMD EPYC).", "BoltzTraP2, band interpolation and Boltzmann transport, 5 runs (4 atoms, 3 bands): from 4 s (56 irreducible k-points) to 11 s (816 irreducible k-points) on 4 vCPUs (AMD EPYC), summing to 31 s.", "Together these used 12 vCPU-minutes."]}}